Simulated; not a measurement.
{"material": "amorphous Al₁O₁.₂₉N₀.₁₄ on InP", "family": "amorphous insulators on silicon, germanium and other cubic channels", "design": {"channel": "InP", "host": "Al", "guest": null, "share": 0.1, "nitrogen": 0.1}, "what": "one periodic stack of amorphous Al₁O₁.₂₉N₀.₁₄ and InP(001), with two interfaces", "formula": "Al72In48N12O102P40", "method": "A stack is periodic, with two abrupt interfaces on InP(001), and has no native oxide, interlayer, hydrogen or fixed charge. Both of the channel's faces end in In. The insulator has just enough extra anions to take the electrons of the faces' cut bonds. The insulator was melted and quenched between the faces by the learned potential PET-MAD, with every mass set to 25 u, under restraints that keep the channel whole, its back bonds free of anions, the anions apart and the film unpolarised. Then r²SCAN relaxed it for up to about eight steps at one k-point, with the channel's inner planes held, and lined up the two sides by the potentials at their atoms. The insulator's edges are medians over 6 cells of the glass alone, which PET-MAD quenched and r²SCAN relaxed. They are from PBE0 with 1/ε∞ of exact exchange, in one snapshot of PET-MAD's zero-point and 300 K vibrations. The channel's edges are HSE06's at r²SCAN's lattice, with the valence edge raised as spin–orbit coupling raises r²SCAN's. The code is our DFT code, but for the channel's lattice and spin–orbit shift and the glass's ε∞, which are VASP's.", "check_against_measurements": {"summary": "This method failed its check, against internal photoemission from one group on 12 channels and photoemission from seven groups on silicon. Between channels, a change in the insulator's conduction edge over the channel's valence edge was 0.68 eV off (root mean square), where 0.5 was allowed and predicting no change gives 0.70. A change of insulator was 0.69 eV off for electrons, against 0.64, and 0.87 for holes, against 0.92. Without silica, both were about twice as far off as predicting no change. Against internal photoemission, the conduction edges of insulators other than silica lay 0.5 eV too low on silicon, on average, and 0.5 eV too high on germanium. Barriers for holes were 0.7 eV too high on average, and Al₂O₃'s and HfO₂'s on silicon 0.9 to 2.3 eV too high. Nine of the alloy channels weren't compared, SiGe among them. The channel's gap, which the barrier for electrons subtracts, is unchecked, as are the density, the permittivity and the bonds.", "properties": {}}, "caveats": ["The potential feels no long-range field, and it sets where the ions near the interface end up, and so the interface's dipole. Melting eight pairs again in r²SCAN moved their mean barriers by up to 0.7 eV, and the standard errors leave that out.", "A stack has a gap if r²SCAN gives it over 0.3 eV at its one k-point. The others are averaged in, and the mean is unsound if they are the majority.", "By our own rule, a cell is partly crystallised if its cations' strongest Bragg peak is over half a perfect crystal's. Glassy ones have 0.15 to 0.4 of it, and some lie between.", "The hybrid's gaps of these glasses can miss those of real films by about 2 eV either way. Silica's is 9.9 eV against a measured 8.9 (Afanas'ev and Stesmans, 2000)."], "against_photoemission": "This very pair wasn't compared. In the check's Al₂O₃ on InP, the insulator's conduction edge over the channel's valence edge is within 0.1 eV of one group's measured value, and the barrier for holes is 1.08 eV above what follows from that group's gap of the insulator. Nitrogen moves the valence edge, and this design may miss by another amount.", "this_stack": {"electron_barrier_ev": 2.321, "hole_barrier_ev": 2.828, "r2scan_gap_at_one_k_point_ev": 1.544}, "mean_of_all_stacks": {"electron_barrier_ev": 2.608, "hole_barrier_ev": 2.542, "percent_with_a_gap": 90.0}, "partly_crystallised": false, "strongest_bragg_peak_of_the_cations": 0.141, "mean_atom_of_the_channel_faces": {"bonds_to_insulator_anions": 2.312, "bonds_to_insulator_cations": 0.375, "bonds_along_the_face": 0.0, "share_with_under_four_bonds": 0.0}, "largest_force_left_ev_angstrom": 0.109, "quench_ps": 13.8, "structure_from_learned_potential": {"lattice_angstrom": [[11.81, 0.0, 0.0], [0.0, 11.81, 0.0], [0.0, 0.0, 32.592]], "sites_fractional": [["In", 0.9829, 0.9708, 0.4587], ["In", 0.2951, 0.2802, 0.4729], ["In", 0.9837, 0.4859, 0.4611], ["In", 0.2866, 0.7843, 0.4584], ["In", 0.51, 0.0134, 0.4488], ["In", 0.7554, 0.2405, 0.4409], ["In", 0.5059, 0.5116, 0.4413], ["In", 0.7469, 0.7441, 0.4358], ["P", 0.1365, 0.3743, 0.4205], ["P", 0.3719, 0.1433, 0.4128], ["P", 0.1345, 0.8845, 0.4118], ["P", 0.3678, 0.6377, 0.4061], ["P", 0.6279, 0.3752, 0.4017], ["P", 0.895, 0.1163, 0.4071], ["P", 0.6232, 0.8855, 0.4008], ["P", 0.8917, 0.6172, 0.406], ["In", 0.0144, 0.2569, 0.3654], ["In", 0.2527, 0.0105, 0.3648], ["In", 0.0118, 0.7575, 0.3639], ["In", 0.2446, 0.4999, 0.3654], ["In", 0.4967, 0.2492, 0.3616], ["In", 0.7579, 0.0068, 0.3605], ["In", 0.4991, 0.7508, 0.3606], ["In", 0.756, 0.5031, 0.3607], ["P", 0.125, 0.125, 0.3171], ["P", 0.375, 0.375, 0.3171], ["P", 0.125, 0.625, 0.3171], ["P", 0.375, 0.875, 0.3171], ["P", 0.625, 0.125, 0.3171], ["P", 0.875, 0.375, 0.3171], ["P", 0.625, 0.625, 0.3171], ["P", 0.875, 0.875, 0.3171], ["In", 0.0, 0.0, 0.2718], ["In", 0.25, 0.25, 0.2718], ["In", 0.0, 0.5, 0.2718], ["In", 0.25, 0.75, 0.2718], ["In", 0.5, 0.0, 0.2718], ["In", 0.75, 0.25, 0.2718], ["In", 0.5, 0.5, 0.2718], ["In", 0.75, 0.75, 0.2718], ["P", 0.125, 0.375, 0.2265], ["P", 0.375, 0.125, 0.2265], ["P", 0.125, 0.875, 0.2265], ["P", 0.375, 0.625, 0.2265], ["P", 0.625, 0.375, 0.2265], ["P", 0.875, 0.125, 0.2265], ["P", 0.625, 0.875, 0.2265], ["P", 0.875, 0.625, 0.2265], ["In", 0.0, 0.25, 0.1812], ["In", 0.25, 0.0, 0.1812], ["In", 0.0, 0.75, 0.1812], ["In", 0.25, 0.5, 0.1812], ["In", 0.5, 0.25, 0.1812], ["In", 0.75, 0.0, 0.1812], ["In", 0.5, 0.75, 0.1812], ["In", 0.75, 0.5, 0.1812], ["P", 0.125, 0.125, 0.1359], ["P", 0.375, 0.375, 0.1359], ["P", 0.125, 0.625, 0.1359], ["P", 0.375, 0.875, 0.1359], ["P", 0.625, 0.125, 0.1359], ["P", 0.875, 0.375, 0.1359], ["P", 0.625, 0.625, 0.1359], ["P", 0.875, 0.875, 0.1359], ["In", 0.0004, 0.9995, 0.0906], ["In", 0.2501, 0.2537, 0.09], ["In", 0.9982, 0.5028, 0.0945], ["In", 0.2504, 0.7556, 0.0899], ["In", 0.4998, 0.004, 0.0881], ["In", 0.7474, 0.2478, 0.0896], ["In", 0.5013, 0.5012, 0.089], ["In", 0.747, 0.7549, 0.0878], ["P", 0.1241, 0.3887, 0.0491], ["P", 0.3772, 0.1371, 0.0421], ["P", 0.1315, 0.8881, 0.0435], ["P", 0.3842, 0.6397, 0.0435], ["P", 0.6194, 0.3679, 0.0424], ["P", 0.8814, 0.1286, 0.0451], ["P", 0.6367, 0.8954, 0.0413], ["P", 0.882, 0.6232, 0.0492], ["In", 0.9956, 0.2682, 0.005], ["In", 0.229, 0.0404, 0.9974], ["In", 0.0129, 0.7438, 0.0052], ["In", 0.2427, 0.5224, 0.0054], ["In", 0.4887, 0.2633, 0.9901], ["In", 0.7741, 0.0162, 0.9908], ["In", 0.4886, 0.7922, 0.0012], ["In", 0.7697, 0.4835, 0.0073], ["Al", 0.9781, 0.4183, 0.5625], ["O", 0.4445, 0.4336, 0.7664], ["O", 0.866, 0.9922, 0.9274], ["O", 0.4464, 0.1523, 0.6019], ["Al", 0.0102, 0.1931, 0.6221], ["Al", 0.4841, 0.6869, 0.7244], ["Al", 0.7322, 0.2306, 0.7438], ["N", 0.8851, 0.3621, 0.8213], ["O", 0.1564, 0.6995, 0.4828], ["O", 0.1135, 0.2302, 0.8647], ["N", 0.5069, 0.7499, 0.773], ["O", 0.982, 0.7213, 0.7669], ["Al", 0.4467, 0.7586, 0.8989], ["O", 0.0712, 0.3266, 0.6585], ["O", 0.7172, 0.3292, 0.8908], ["Al", 0.7781, 0.3348, 0.5193], ["O", 0.671, 0.7441, 0.6515], ["Al", 0.0744, 0.516, 0.6465], ["Al", 0.8057, 0.8307, 0.6629], ["Al", 0.4194, 0.9847, 0.8452], ["Al", 0.8352, 0.6233, 0.8853], ["O", 0.8659, 0.2944, 0.7315], ["O", 0.9353, 0.9418, 0.7778], ["Al", 0.4813, 0.8978, 0.5339], ["O", 0.2363, 0.7696, 0.6457], ["Al", 0.8556, 0.0921, 0.8897], ["Al", 0.9469, 0.712, 0.5968], ["O", 0.5002, 0.2244, 0.7439], ["O", 0.6487, 0.1172, 0.4697], ["O", 0.4539, 0.281, 0.8338], ["O", 0.4035, 0.9015, 0.4829], ["Al", 0.2079, 0.5693, 0.8436], ["Al", 0.9665, 0.6458, 0.7195], ["Al", 0.7253, 0.345, 0.8328], ["O", 0.8116, 0.7428, 0.9173], ["O", 0.8279, 0.6334, 0.5881], ["N", 0.2525, 0.6194, 0.5613], ["Al", 0.0297, 0.0195, 0.8098], ["O", 0.8422, 0.9068, 0.5604], ["Al", 0.8551, 0.3576, 0.9173], ["O", 0.058, 0.6605, 0.6265], ["O", 0.0442, 0.8103, 0.9345], ["Al", 0.3798, 0.1157, 0.5524], ["Al", 0.5169, 0.4043, 0.5299], ["O", 0.6009, 0.656, 0.4591], ["O", 0.8746, 0.5462, 0.7555], ["O", 0.0523, 0.3643, 0.7495], ["O", 0.1436, 0.2002, 0.9762], ["Al", 0.6744, 0.6767, 0.9356], ["O", 0.8499, 0.9232, 0.7027], ["O", 0.1511, 0.1362, 0.6133], ["O", 0.5452, 0.7514, 0.9396], ["Al", 0.1239, 0.6548, 0.5314], ["O", 0.926, 0.8258, 0.6299], ["O", 0.0637, 0.8, 0.7013], ["O", 0.5055, 0.2209, 0.9202], ["Al", 0.2186, 0.2787, 0.6731], ["O", 0.8499, 0.2055, 0.513], ["O", 0.1354, 0.9345, 0.7781], ["Al", 0.6594, 0.362, 0.6772], ["O", 0.301, 0.7766, 0.9203], ["O", 0.5116, 0.8963, 0.602], ["Al", 0.2722, 0.6474, 0.6152], ["Al", 0.2189, 0.0026, 0.6096], ["O", 0.0949, 0.0027, 0.8576], ["O", 0.3012, 0.8983, 0.722], ["O", 0.1018, 0.9139, 0.6063], ["O", 0.6888, 0.5863, 0.8913], ["O", 0.8702, 0.3639, 0.9717], ["O", 0.9267, 0.0919, 0.59], ["O", 0.8462, 0.8648, 0.4733], ["Al", 0.6523, 0.2006, 0.915], ["Al", 0.6911, 0.0744, 0.8258], ["O", 0.0188, 0.7665, 0.5527], ["Al", 0.2349, 0.5378, 0.7006], ["Al", 0.397, 0.7307, 0.8118], ["N", 0.6802, 0.2204, 0.8008], ["O", 0.5313, 0.0654, 0.8254], ["O", 0.2997, 0.4465, 0.8524], ["Al", 0.8451, 0.6756, 0.7879], ["O", 0.9279, 0.1613, 0.6686], ["Al", 0.9722, 0.2258, 0.8393], ["O", 0.4965, 0.0463, 0.6796], ["Al", 0.9976, 0.2648, 0.7039], ["O", 0.3767, 0.9208, 0.9809], ["O", 0.4653, 0.3876, 0.5779], ["O", 0.6388, 0.4727, 0.8144], ["O", 0.6917, 0.0997, 0.5658], ["N", 0.8158, 0.4327, 0.558], ["O", 0.1427, 0.621, 0.8893], ["O", 0.8222, 0.3953, 0.4717], ["Al", 0.3706, 0.309, 0.7348], ["O", 0.5359, 0.5567, 0.5321], ["O", 0.4322, 0.6612, 0.6114], ["Al", 0.4057, 0.2168, 0.8806], ["Al", 0.843, 0.5782, 0.5363], ["Al", 0.142, 0.2504, 0.7643], ["O", 0.2263, 0.5327, 0.6461], ["N", 0.1214, 0.6194, 0.9701], ["Al", 0.5924, 0.6931, 0.5113], ["Al", 0.0641, 0.5305, 0.9266], ["N", 0.4766, 0.6728, 0.8562], ["Al", 0.5901, 0.4752, 0.7601], ["Al", 0.9572, 0.482, 0.8464], ["O", 0.9023, 0.6198, 0.8366], ["Al", 0.6461, 0.7992, 0.7882], ["O", 0.6844, 0.208, 0.6864], ["O", 0.3463, 0.2019, 0.6929], ["Al", 0.184, 0.3584, 0.8748], ["Al", 0.7886, 0.0232, 0.5911], ["O", 0.627, 0.8546, 0.5174], ["Al", 0.6269, 0.1429, 0.5224], ["O", 0.0784, 0.5563, 0.7008], ["Al", 0.2805, 0.9446, 0.7729], ["O", 0.1386, 0.4024, 0.9264], ["Al", 0.524, 0.1924, 0.7961], ["O", 0.756, 0.6858, 0.5153], ["Al", 0.5277, 0.7698, 0.6318], ["O", 0.0513, 0.1672, 0.7944], ["Al", 0.2289, 0.3043, 0.9531], ["Al", 0.3344, 0.9238, 0.9301], ["O", 0.2777, 0.3082, 0.6218], ["Al", 0.9034, 0.8524, 0.9372], ["O", 0.0199, 0.0212, 0.5218], ["Al", 0.9149, 0.4027, 0.7651], ["Al", 0.8088, 0.0676, 0.6838], ["O", 0.9647, 0.4686, 0.6145], ["O", 0.6992, 0.9427, 0.7994], ["O", 0.3301, 0.096, 0.8614], ["Al", 0.3163, 0.7863, 0.6895], ["Al", 0.9637, 0.156, 0.541], ["O", 0.6787, 0.6034, 0.9796], ["Al", 0.813, 0.4928, 0.6103], ["Al", 0.3684, 0.3871, 0.8106], ["Al", 0.0815, 0.8043, 0.6475], ["O", 0.4309, 0.3983, 0.4845], ["Al", 0.3491, 0.0453, 0.7049], ["O", 0.766, 0.7834, 0.7561], ["Al", 0.4485, 0.0151, 0.6272], ["Al", 0.4287, 0.3002, 0.6165], ["O", 0.7561, 0.9848, 0.6412], ["O", 0.8487, 0.6807, 0.687], ["O", 0.7682, 0.0828, 0.7377], ["O", 0.6293, 0.3005, 0.521], ["Al", 0.1625, 0.7248, 0.928], ["O", 0.4966, 0.0597, 0.5252], ["O", 0.2774, 0.3004, 0.7801], ["O", 0.4657, 0.7801, 0.6812], ["O", 0.7098, 0.694, 0.82], ["N", 0.7254, 0.4803, 0.6538], ["O", 0.3101, 0.9978, 0.652], ["O", 0.4609, 0.7475, 0.5341], ["O", 0.5165, 0.3182, 0.6619], ["O", 0.3519, 0.8821, 0.8154], ["O", 0.6856, 0.1565, 0.9645], ["Al", 0.4095, 0.6244, 0.5574], ["N", 0.2827, 0.221, 0.5332], ["Al", 0.034, 0.8541, 0.7507], ["O", 0.3357, 0.372, 0.9808], ["O", 0.2866, 0.2703, 0.9047], ["O", 0.4429, 0.9136, 0.8922], ["Al", 0.9987, 0.9182, 0.5641], ["Al", 0.1962, 0.2542, 0.5781], ["O", 0.9135, 0.2294, 0.8977], ["Al", 0.7124, 0.6153, 0.6805], ["O", 0.2695, 0.655, 0.8086], ["O", 0.5983, 0.5868, 0.7197], ["O", 0.2301, 0.0277, 0.9297], ["O", 0.6641, 0.3743, 0.7327], ["Al", 0.1843, 0.0957, 0.8812], ["Al", 0.611, 0.6044, 0.845], ["O", 0.2752, 0.3963, 0.7062], ["O", 0.3411, 0.0732, 0.7599], ["O", 0.1012, 0.4573, 0.8402], ["Al", 0.7742, 0.8413, 0.5193], ["Al", 0.5291, 0.1865, 0.6908], ["O", 0.1358, 0.1952, 0.7135], ["O", 0.872, 0.8557, 0.9897], ["O", 0.891, 0.0911, 0.8371], ["N", 0.0003, 0.5419, 0.5252], ["O", 0.7052, 0.0979, 0.88], ["N", 0.0403, 0.2773, 0.5682], ["O", 0.33, 0.6472, 0.7151], ["Al", 0.8019, 0.9382, 0.7551], ["O", 0.3221, 0.9886, 0.571], ["N", 0.923, 0.4975, 0.9028]]}, "structure_after_r2scan": {"lattice_angstrom": [[11.81, 0.0, 0.0], [0.0, 11.81, 0.0], [0.0, 0.0, 32.592]], "sites_fractional": [["In", 0.9696, 0.9569, 0.4588], ["In", 0.2856, 0.2667, 0.4731], ["In", 0.975, 0.4791, 0.4619], ["In", 0.2725, 0.7741, 0.4586], ["In", 0.5022, 0.0034, 0.4507], ["In", 0.7493, 0.2294, 0.4422], ["In", 0.4976, 0.5005, 0.4426], ["In", 0.7357, 0.7345, 0.4361], ["P", 0.1291, 0.3677, 0.421], ["P", 0.3681, 0.1361, 0.4129], ["P", 0.1268, 0.8793, 0.4118], ["P", 0.3619, 0.63, 0.4072], ["P", 0.6245, 0.3685, 0.403], ["P", 0.8897, 0.1082, 0.4073], ["P", 0.6161, 0.8794, 0.4015], ["P", 0.8854, 0.612, 0.4068], ["In", 0.0091, 0.2515, 0.366], ["In", 0.2483, 0.0058, 0.3653], ["In", 0.0065, 0.7521, 0.3642], ["In", 0.2395, 0.4945, 0.3659], ["In", 0.4927, 0.2449, 0.3621], ["In", 0.7514, 0.0006, 0.361], ["In", 0.4929, 0.7446, 0.3612], ["In", 0.7508, 0.4979, 0.3613], ["P", 0.125, 0.125, 0.3171], ["P", 0.375, 0.375, 0.3171], ["P", 0.125, 0.625, 0.3171], ["P", 0.375, 0.875, 0.3171], ["P", 0.625, 0.125, 0.3171], ["P", 0.875, 0.375, 0.3171], ["P", 0.625, 0.625, 0.3171], ["P", 0.875, 0.875, 0.3171], ["In", 0.0, 0.0, 0.2718], ["In", 0.25, 0.25, 0.2718], ["In", 0.0, 0.5, 0.2718], ["In", 0.25, 0.75, 0.2718], ["In", 0.5, 0.0, 0.2718], ["In", 0.75, 0.25, 0.2718], ["In", 0.5, 0.5, 0.2718], ["In", 0.75, 0.75, 0.2718], ["P", 0.125, 0.375, 0.2265], ["P", 0.375, 0.125, 0.2265], ["P", 0.125, 0.875, 0.2265], ["P", 0.375, 0.625, 0.2265], ["P", 0.625, 0.375, 0.2265], ["P", 0.875, 0.125, 0.2265], ["P", 0.625, 0.875, 0.2265], ["P", 0.875, 0.625, 0.2265], ["In", 0.0, 0.25, 0.1812], ["In", 0.25, 0.0, 0.1812], ["In", 0.0, 0.75, 0.1812], ["In", 0.25, 0.5, 0.1812], ["In", 0.5, 0.25, 0.1812], ["In", 0.75, 0.0, 0.1812], ["In", 0.5, 0.75, 0.1812], ["In", 0.75, 0.5, 0.1812], ["P", 0.125, 0.125, 0.1359], ["P", 0.375, 0.375, 0.1359], ["P", 0.125, 0.625, 0.1359], ["P", 0.375, 0.875, 0.1359], ["P", 0.625, 0.125, 0.1359], ["P", 0.875, 0.375, 0.1359], ["P", 0.625, 0.625, 0.1359], ["P", 0.875, 0.875, 0.1359], ["In", 0.0016, 0.9969, 0.0908], ["In", 0.2507, 0.2515, 0.0901], ["In", 0.9996, 0.501, 0.0947], ["In", 0.2509, 0.7534, 0.0898], ["In", 0.5002, 0.0022, 0.0882], ["In", 0.7483, 0.2454, 0.0895], ["In", 0.5019, 0.4992, 0.0888], ["In", 0.7469, 0.7531, 0.0878], ["P", 0.1212, 0.3825, 0.049], ["P", 0.3739, 0.131, 0.0421], ["P", 0.1276, 0.8804, 0.043], ["P", 0.3809, 0.6337, 0.0429], ["P", 0.6156, 0.3611, 0.0422], ["P", 0.8773, 0.1201, 0.045], ["P", 0.6335, 0.8902, 0.0409], ["P", 0.8784, 0.617, 0.0493], ["In", 0.9921, 0.2596, 0.0055], ["In", 0.2265, 0.0305, 0.9978], ["In", 0.009, 0.7341, 0.0048], ["In", 0.2381, 0.5155, 0.0049], ["In", 0.4802, 0.2598, 0.9909], ["In", 0.7712, 0.0048, 0.9906], ["In", 0.4849, 0.7858, 0.001], ["In", 0.7685, 0.4747, 0.0076], ["Al", 0.9692, 0.4027, 0.5633], ["O", 0.4325, 0.4157, 0.7662], ["O", 0.8555, 0.976, 0.9274], ["O", 0.4334, 0.1319, 0.6024], ["Al", 0.002, 0.167, 0.623], ["Al", 0.4687, 0.6644, 0.7246], ["Al", 0.7198, 0.2088, 0.7439], ["N", 0.8753, 0.3417, 0.8216], ["O", 0.1403, 0.6893, 0.4824], ["O", 0.1045, 0.2131, 0.8653], ["N", 0.4959, 0.7234, 0.7736], ["O", 0.9672, 0.7013, 0.7628], ["Al", 0.4378, 0.7442, 0.8994], ["O", 0.0569, 0.2841, 0.6574], ["O", 0.7076, 0.3129, 0.8905], ["Al", 0.7679, 0.3241, 0.5201], ["O", 0.658, 0.7239, 0.6517], ["Al", 0.0623, 0.5196, 0.6447], ["Al", 0.7915, 0.8102, 0.6632], ["Al", 0.4069, 0.9687, 0.8446], ["Al", 0.8241, 0.6073, 0.8844], ["O", 0.8559, 0.2681, 0.7318], ["O", 0.9229, 0.9204, 0.7783], ["Al", 0.4586, 0.8857, 0.5339], ["O", 0.2275, 0.755, 0.6444], ["Al", 0.8433, 0.0759, 0.8899], ["Al", 0.9322, 0.7059, 0.5962], ["O", 0.4867, 0.207, 0.7447], ["O", 0.6426, 0.1063, 0.4703], ["O", 0.4435, 0.2646, 0.8343], ["O", 0.3888, 0.8932, 0.4823], ["Al", 0.1971, 0.5518, 0.8435], ["Al", 0.9427, 0.6101, 0.7209], ["Al", 0.7152, 0.3261, 0.8328], ["O", 0.8025, 0.7274, 0.9165], ["O", 0.8194, 0.6174, 0.5902], ["N", 0.2389, 0.6095, 0.5605], ["Al", 0.0182, 0.9979, 0.8103], ["O", 0.8251, 0.8909, 0.5614], ["Al", 0.8455, 0.3414, 0.9175], ["O", 0.0465, 0.6556, 0.6247], ["O", 0.0354, 0.796, 0.9338], ["Al", 0.3714, 0.0999, 0.5518], ["Al", 0.5043, 0.3895, 0.5304], ["O", 0.5916, 0.6462, 0.4595], ["O", 0.8611, 0.5202, 0.7564], ["O", 0.0422, 0.3413, 0.7493], ["O", 0.1412, 0.1904, 0.978], ["Al", 0.6661, 0.6625, 0.9356], ["O", 0.8335, 0.8985, 0.7039], ["O", 0.1421, 0.1107, 0.6088], ["O", 0.5377, 0.7382, 0.9398], ["Al", 0.1087, 0.6454, 0.5314], ["O", 0.9133, 0.8154, 0.631], ["O", 0.0684, 0.8081, 0.6997], ["O", 0.4968, 0.2056, 0.921], ["Al", 0.2052, 0.2556, 0.673], ["O", 0.8344, 0.1917, 0.5138], ["O", 0.1232, 0.912, 0.7793], ["Al", 0.6469, 0.3421, 0.6778], ["O", 0.2929, 0.7624, 0.9218], ["O", 0.501, 0.8783, 0.6042], ["Al", 0.262, 0.6337, 0.6144], ["Al", 0.2147, 0.9792, 0.6064], ["O", 0.085, 0.9847, 0.858], ["O", 0.2948, 0.8807, 0.7222], ["O", 0.0931, 0.8963, 0.6039], ["O", 0.6784, 0.5688, 0.8921], ["O", 0.8649, 0.3521, 0.9718], ["O", 0.9171, 0.0673, 0.5898], ["O", 0.8314, 0.8534, 0.4742], ["Al", 0.6432, 0.1853, 0.915], ["Al", 0.6788, 0.0545, 0.8259], ["O", 0.0008, 0.7569, 0.5514], ["Al", 0.2203, 0.5173, 0.7002], ["Al", 0.3851, 0.7117, 0.8122], ["N", 0.6701, 0.2011, 0.8009], ["O", 0.5195, 0.0482, 0.8249], ["O", 0.2894, 0.43, 0.8522], ["Al", 0.8327, 0.657, 0.7884], ["O", 0.9158, 0.1284, 0.6694], ["Al", 0.963, 0.2058, 0.84], ["O", 0.4851, 0.0276, 0.6816], ["Al", 0.9863, 0.2327, 0.7039], ["O", 0.3723, 0.9123, 0.9804], ["O", 0.4535, 0.367, 0.578], ["O", 0.6279, 0.4539, 0.8145], ["O", 0.6809, 0.0899, 0.5681], ["N", 0.8076, 0.4185, 0.5595], ["O", 0.1337, 0.606, 0.8889], ["O", 0.8157, 0.3841, 0.4728], ["Al", 0.3571, 0.2908, 0.7347], ["O", 0.5205, 0.5429, 0.5313], ["O", 0.4208, 0.6443, 0.6099], ["Al", 0.3965, 0.2006, 0.8813], ["Al", 0.8317, 0.565, 0.538], ["Al", 0.1321, 0.228, 0.7651], ["O", 0.2126, 0.5196, 0.6455], ["N", 0.1133, 0.6063, 0.9695], ["Al", 0.5785, 0.6822, 0.5118], ["Al", 0.0542, 0.5162, 0.9264], ["N", 0.4657, 0.6565, 0.8569], ["Al", 0.5784, 0.4563, 0.7601], ["Al", 0.947, 0.4636, 0.8462], ["O", 0.894, 0.602, 0.8358], ["Al", 0.6325, 0.777, 0.7895], ["O", 0.6708, 0.1885, 0.6873], ["O", 0.335, 0.1829, 0.6928], ["Al", 0.1749, 0.3415, 0.875], ["Al", 0.7734, 0.0058, 0.5926], ["O", 0.6106, 0.8417, 0.5179], ["Al", 0.6211, 0.1314, 0.5232], ["O", 0.0627, 0.5398, 0.6995], ["Al", 0.2673, 0.9261, 0.7727], ["O", 0.1298, 0.3887, 0.9264], ["Al", 0.5139, 0.1765, 0.7966], ["O", 0.7421, 0.6722, 0.5178], ["Al", 0.5142, 0.7508, 0.6326], ["O", 0.0404, 0.1462, 0.7951], ["Al", 0.2231, 0.2943, 0.9534], ["Al", 0.3258, 0.9106, 0.9302], ["O", 0.2643, 0.2871, 0.6218], ["Al", 0.8942, 0.8368, 0.9368], ["O", 0.0044, 0.0076, 0.5211], ["Al", 0.905, 0.3761, 0.7654], ["Al", 0.7951, 0.0416, 0.6852], ["O", 0.9591, 0.4517, 0.6161], ["O", 0.6871, 0.9204, 0.8009], ["O", 0.3196, 0.0809, 0.8616], ["Al", 0.2999, 0.7672, 0.6901], ["Al", 0.949, 0.1408, 0.5412], ["O", 0.6746, 0.5931, 0.9803], ["Al", 0.8059, 0.4759, 0.6118], ["Al", 0.3574, 0.3693, 0.8105], ["Al", 0.0723, 0.797, 0.647], ["O", 0.4214, 0.3836, 0.4843], ["Al", 0.3358, 0.0263, 0.705], ["O", 0.7514, 0.7605, 0.757], ["Al", 0.4428, 0.9972, 0.6294], ["Al", 0.4154, 0.2806, 0.6168], ["O", 0.7396, 0.964, 0.6421], ["O", 0.8361, 0.6566, 0.6863], ["O", 0.7527, 0.0597, 0.7386], ["O", 0.6196, 0.2894, 0.5211], ["Al", 0.1537, 0.7105, 0.9273], ["O", 0.4896, 0.0484, 0.5243], ["O", 0.2659, 0.283, 0.7802], ["O", 0.4503, 0.7565, 0.6815], ["O", 0.6997, 0.6741, 0.8217], ["N", 0.7143, 0.4591, 0.654], ["O", 0.3009, 0.9801, 0.6503], ["O", 0.4433, 0.7346, 0.5323], ["O", 0.5038, 0.2991, 0.6621], ["O", 0.3417, 0.8643, 0.8149], ["O", 0.688, 0.1453, 0.9633], ["Al", 0.3944, 0.6118, 0.5558], ["N", 0.2732, 0.2049, 0.5332], ["Al", 0.0226, 0.8365, 0.7493], ["O", 0.3306, 0.3654, 0.9799], ["O", 0.279, 0.2572, 0.9052], ["O", 0.4322, 0.8982, 0.8915], ["Al", 0.9825, 0.9101, 0.5646], ["Al", 0.1833, 0.234, 0.5776], ["O", 0.9034, 0.2128, 0.8977], ["Al", 0.6976, 0.594, 0.68], ["O", 0.2576, 0.6368, 0.808], ["O", 0.5841, 0.5652, 0.7188], ["O", 0.2209, 0.0141, 0.93], ["O", 0.6544, 0.3551, 0.7333], ["Al", 0.1736, 0.0783, 0.8813], ["Al", 0.5987, 0.5848, 0.8459], ["O", 0.2602, 0.376, 0.7054], ["O", 0.3233, 0.0564, 0.7599], ["O", 0.0908, 0.4396, 0.8406], ["Al", 0.7582, 0.8275, 0.5199], ["Al", 0.5157, 0.1686, 0.6918], ["O", 0.1264, 0.1699, 0.7149], ["O", 0.8655, 0.8419, 0.9896], ["O", 0.8814, 0.0713, 0.8378], ["N", 0.9888, 0.5293, 0.5264], ["O", 0.6931, 0.0813, 0.8799], ["N", 0.0273, 0.259, 0.568], ["O", 0.313, 0.6274, 0.7154], ["Al", 0.7882, 0.9155, 0.7563], ["O", 0.3179, 0.9646, 0.5663], ["N", 0.9125, 0.482, 0.9024]]}, "definitions": "The barrier for holes is the channel's valence edge less the insulator's, and that for electrons is the insulator's conduction edge less the channel's. By our own rule, the glass's valence edge passes over one filled level for every 20 anions, which in oxides usually puts it 0.2 to 0.7 eV under the highest, and with nitrogen can put it further. Its conduction edge passes over up to as many empty levels that are spread over fewer than ten atoms.", "run_times": ["r²SCAN and HSE06 on the channel's crystal in our DFT code (8 atoms): 28 s on 16 vCPUs (AMD EPYC).", "melt, quench and vibrations of the glass with PET-MAD, 6 runs (124 atoms): 1,336 to 3,092 s each on 4 vCPUs (AMD EPYC, Intel Xeon).", "r²SCAN relaxation of the glass in our DFT code, 6 runs (124 atoms): 96 to 401 s each on 16 vCPUs (AMD EPYC, Intel Xeon).", "levels of the glass in our DFT code, once with HSE06 and twice with dielectric-dependent PBE0, 6 runs (124 atoms): 102 to 258 s each on 16 vCPUs (AMD EPYC, Intel Xeon).", "melt and quench of the insulator on the channel with PET-MAD, 10 runs (274 atoms): 661 to 2,540 s each on 16 vCPUs (AMD EPYC, Intel Xeon).", "r²SCAN relaxation of the stack in our DFT code, 10 runs (274 atoms): 123 to 276 s each on 16 vCPUs (AMD EPYC, Intel Xeon)."]}